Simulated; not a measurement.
{"formula": "Na6SnCl8", "space_group": "Fm-3m", "property": "relaxed structure and formation energy", "method": {"name": "r²SCAN+rVV10", "program": "dft"}, "notes": ["A learned potential took the relaxation's first steps, and DFT finished it. No distortion of lower symmetry was looked for, except any that an order of spins or orbitals brings, so the crystal may be unstable against one.", "The values with spin–orbit coupling rest on a further run, with no atom moved. All the others leave it out.", "The hull is built from a list of measured and predicted phases of these elements, in the same method. Most of those were relaxed by a learned potential and then loosely by DFT, which in a few left the potential's cell as it was.", "A label such as Cl1 counts that element's sites, in the structure's order.", "The formation energy is relative to bcc Na, grey Sn and Cl₂ molecules.", "Our list of phases has no other structure of this formula, so none was compared.", "The gap of a halide in r²SCAN+rVV10 is typically 25 to 35% too narrow, by our tests."], "structure": {"cell": {"a": 11.228}, "sites": [["Na", "24d", 0, 0.25, 0.25], ["Sn", "4a", 0, 0, 0], ["Cl", "8c", 0.25, 0.25, 0.25], ["Cl", "24e", 0.2509, 0, 0]], "relaxed_in": "r²SCAN+rVV10", "before_relaxation": {"source": "a calculated one from the Alexandria database", "space_group": "Fm-3m", "cell": {"a": 11.502}, "sites": [["Na", "24d", 0, 0.25, 0.25], ["Sn", "4a", 0, 0, 0], ["Cl", "8c", 0.25, 0.25, 0.25], ["Cl", "24e", 0.2471, 0, 0]]}}, "values": {"formation_energy_eV_per_atom": -1.935, "energy_above_hull_meV_per_atom": 28, "cohesive_energy_eV_per_atom": 3.32, "band_gap_eV": 3.76, "gap_is_direct": false, "least_direct_gap_eV": 3.91, "density_g_per_cm3": 2.54, "volume_Å3_per_atom": 23.59, "magnetic_order": "none", "formation_energy_with_spin_orbit_eV_per_atom": -1.933, "band_gap_with_spin_orbit_eV": 3.69, "least_direct_gap_with_spin_orbit_eV": 3.85, "dimensions_of_bonding": 3, "is_polar": false, "nearest_neighbours_Å": {"Na–Cl": 2.81, "Sn–Cl": 2.82}, "neighbours": {"Na": "6 Cl at 2.81 Å [NaCl₆ octahedron]", "Sn": "6 Cl at 2.82 Å [SnCl₆ octahedron]", "Cl1": "6 Na at 2.81 Å", "Cl2": "4 Na at 2.81 Å and 1 Sn at 2.82 Å"}, "shortest_distances_of_other_pairs_Å": {"Na–Na": 3.97, "Na–Sn": 3.97}, "lowest_mixture_of_other_formulas": [{"formula": "NaCl", "space_group": "Fm-3m", "share_of_atoms": 0.733, "formation_energy_eV_per_atom": -2.147, "structure_is_from": "the Materials Project"}, {"formula": "NaSn2Cl5", "space_group": "Pnnm", "share_of_atoms": 0.267, "formation_energy_eV_per_atom": -1.456, "structure_is_from": "the Materials Project"}], "energy_above_that_mixture_meV_per_atom": 28}, "notes_on_the_results": {"notes": ["Through its 6 Cl, Na shares edges with 8 Na and 2 Sn, and corners with 6 Na (Na–Cl–Na 180°). Through its 6 Cl, Sn shares edges with 12 Na.", "The relaxed crystal is itself among the listed phases, one from Alexandria.", "No moments survive from a start with parallel spins.", "The band gap is indirect, from W to L. The least direct gap lies at L."], "on_the_method": {"known_error": "On compounds with a large volume per atom in our tests, it missed measured formation enthalpies by 0.06 eV per atom and volumes by 1.7% on average. Its competing phases and elements may have used any of our builds. Put on one zero, their energies agreed within 0.13 meV per atom in nine of ten, but about one magnetic run in fifty ended in another state."}}, "run_times": {"relaxation_and_ground_state": ["The learned potential PET-MAD, first guess at the structure, which DFT may not use (15 atoms): 14 s on 4 vCPUs (AMD EPYC).", "r²SCAN+rVV10 single point, 3 runs (15 atoms): from 4 s (16 k-points) to 9 s (5×5×5 k-mesh) on 4 vCPUs, summing to 21 s.", "r²SCAN+rVV10 relaxation (15 atoms, 3×3×3 k-mesh, 5 steps): 13 s on 4 vCPUs (Intel Xeon).", "r²SCAN+rVV10 single point with band energies, 2 runs (15 atoms, 3×3×3 k-mesh): 10 s (bands at 13 k-points) and 13 s (bands at 22 k-points) on 4 vCPUs (Intel Xeon).", "r²SCAN+rVV10+SOC single point with band energies (15 atoms, 16 k-points, bands at 9 k-points): 7 s on 16 vCPUs (Intel Xeon).", "Together these used 6.6 vCPU-minutes."]}}